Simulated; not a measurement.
{"formula": "NaLa4AuO8", "space_group": "Cmmm", "property": "spin–orbit splittings at the band edges", "method": {"name": "r²SCAN with spin–orbit coupling", "program": "dft", "known_error": "In our tests on 11 semiconductors with no atom heavier than tellurium, r²SCAN's split-off energies were typically 5% under the measured ones (in Carrier and Wei, arXiv:cond-mat/0403409), while its gaps are usually too narrow, and its spin splittings have had only one test against measurement (Sakano et al., arXiv:1205.3005)."}, "notes": ["The bands, and so the gap, were made self-consistent with spin–orbit coupling, with no atom moved.", "The crystal has an inversion, which with time reversal keeps every level twofold, so no band's spins are split.", "Coordinates of k are in the reciprocal axes of the conventional cell.", "The remaining notes are on the crystal's structure and ground state.", "In our tests on compounds of Rh, Ir, Pd, Pt or Au with oxygen or a halogen, the gap in r²SCAN was typically 30 to 50% narrower than HSE06's, which may itself be too wide."], "values": {"r²SCAN_gap_without_the_coupling_eV": 2.46, "r²SCAN_gap_with_the_coupling_eV": 2.44, "valence_top_at": "near k = (0.54, 0.04, 0.5)", "conduction_bottom_at": "near k = (0.5, 0, 0.5)", "valence_spin_splitting_meV": 0, "valence_spin_splitting_coefficient_α_eV_Å": 0, "conduction_spin_splitting_meV": 0, "conduction_spin_splitting_coefficient_α_eV_Å": 0}, "structure": {"cell": {"a": 5.859, "b": 12.353, "c": 5.86}, "sites": [["Na", "2a", 0, 0, 0], ["La", "4i", 0, 0.3504, 0], ["La", "4j", 0, 0.1508, 0.5], ["Au", "2c", 0.5, 0, 0.5], ["O", "8m", 0.25, 0.25, 0.2483], ["O", "8o", 0.2598, 0, 0.2603]], "relaxed_in": "r²SCAN", "starting_structure": "a guess, made by putting other elements into another crystal's structure, and relaxing or resizing it with learned potentials"}, "ground_state": {"method": "r²SCAN", "program": "dft", "energy_above_hull_meV_per_atom": 0, "magnetic_order": "none"}, "notes_on_the_results": {"notes": ["Without the coupling, the valence edge at the zone-boundary point k = (0.5, 0.5, 0.5) has three levels within 258 meV. With it, the second pair of levels there lies 364 meV lower than the first, and the third 380 meV lower. The closest fit to one threefold level has a split-off energy of 261 meV, with the reverse of the coupling's sign in p orbitals. That doesn't count as a value, since the fit misses one of the levels by 53 meV.", "Without the coupling, the conduction edge isn't a threefold level that lies clear of the other bands, so it gets no split-off energy."]}, "run_times": {"this_property": ["r²SCAN+SOC single point with band energies (14 atoms, 48 k-points, with a search for the band edges over many further k-points): 25 s on 16 vCPUs (Intel Xeon)."]}}